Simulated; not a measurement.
{"formula": "Rb2SnP2", "space_group": "Ibam", "property": "orbital make-up of the electronic states", "method": {"name": "r²SCAN+rVV10, with Löwdin's projections of the states", "program": "our DFT code", "known_error": "In our tests on 61 crystals, our DFT code and VASP agreed within 0.05 eV on a centre and 1 point on a share nine times in ten, but another choice of orbitals often changes a share by 10 to 60% of itself, and typically moves a centre by 0.1 eV, or by 0.3 for an early metal's d and 0.7 for a metal's p."}, "notes": ["Our DFT code projects the states on free atoms' orbitals, made orthogonal by Löwdin's method, and our own script averages over energy, so counts and shares are approximate.", "A shell's centre is the mean energy of the middle 80% of its filled states, over all its element's atoms, and its marks are the means around their 10% and 90% points. Its count includes its share of the bonds, so a formally empty shell has one too.", "Energies are from the valence-band top, and states are counted down to −17 eV. A shell may have gaps between its marks, so its centre is a mean and needn't be a level. Weight in a distant band can pull a mark far out, and the centre too.", "The shares of the highest filled and the lowest empty state are means over any states that are degenerate with them. Those within 0.3 eV can differ, since a flatter band nearby can outweigh that state.", "The rest of the states lies in shells that aren't named, such as most elements' outer s, or in no orbital, as between the atoms. Most metals' empty p shells aren't projected on, so their neighbours' counts and shares take in part of that weight.", "These states are calculated without spin–orbit coupling, which would split Rb 4p and Sn 5p.", "The remaining notes are on the crystal's structure and ground state.", "The gap in r²SCAN+rVV10 is typically 20 to 30% too narrow, by our tests."], "structure": {"cell": {"a": 7.301, "b": 13.67, "c": 6.703}, "sites": [["Rb", "8j", 0.1543, 0.3526, 0], ["Sn", "4a", 0, 0, 0.25], ["P", "8j", 0.1804, 0.1008, 0]], "relaxed_in": "r²SCAN+rVV10", "starting_structure": "a calculated one, made by putting other elements into a structure from the Materials Project or the Crystallography Open Database and relaxing it with the learned potential PET-OMat"}, "values": {"filled_shells": {"Rb 4p": {"electrons_per_atom": 6.0, "centre_eV": -11.67, "lower_mark_eV": -11.9, "upper_mark_eV": -11.4}, "Sn 5s": {"electrons_per_atom": 1.2, "centre_eV": -7.75, "lower_mark_eV": -11.9, "upper_mark_eV": -5.0}, "Sn 5p": {"electrons_per_atom": 2.3, "centre_eV": null, "lower_mark_eV": null, "upper_mark_eV": -1.5}, "P 3p": {"electrons_per_atom": 4.2, "centre_eV": -1.55, "lower_mark_eV": -4.5, "upper_mark_eV": -0.4}}, "shares_within_0.3_eV_of_the_valence_band_top_percent": {"P 3p": 96, "the rest": 4}, "shares_within_0.3_eV_of_the_conduction_band_bottom_percent": {"P 3p": 41, "Sn 5s": 27, "Sn 5p": 4, "the rest": 29}, "shares_of_the_highest_filled_state_percent": {"P 3p": 98, "the rest": 2}, "shares_of_the_lowest_empty_state_percent": {"P 3p": 34, "Sn 5s": 26, "Sn 5p": 7, "the rest": 33}}, "ground_state": {"method": "r²SCAN+rVV10", "program": "our DFT code", "energy_above_hull_meV_per_atom": 11, "magnetic_order": "none"}, "notes_on_the_results": {"notes": ["Part of Sn 5p lies far down, among the s bands, which pull its lower mark down to −10.3 eV, and can pull its centre too, which comes out at −4.48 eV, so neither is given as a value.", "The highest energy at which Rb 4p holds most of the states is −11.01 eV, with no empty range between that and the next filled states."]}, "run_times": {"this_property": ["Our DFT code, r²SCAN+rVV10 single point with density of states (10 atoms, 4×4×4 k-mesh, 9×9×9 k-mesh for the density of states): 12 s on 16 vCPUs (AMD EPYC)."]}}